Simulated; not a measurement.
{"formula": "Hf4CoRh3", "space_group": "I4/mmm", "property": "plasma frequency and Fermi velocity", "method": {"name": "r²SCAN", "program": "The DFT code and BoltzTraP2 26.3.1", "known_error": "In our tests on 28 metals, its plasma frequencies missed the measured ones by 13% in the median and were mostly too high, most of all in the magnets Fe and FeSn, at 1.7 and 2.6 times the measured."}, "notes": ["BoltzTraP2 interpolated the bands from 14573 irreducible k-points. The sums over the Fermi surface are at 300 K, without spin–orbit coupling. The plasma frequency is Drude's, unscreened. All electrons are taken to have one mean free path λ, which isn't calculated. Correlations that make electrons heavier are left out.", "These are the figures of the magnetic order that is given, and can change much with that order.", "The remaining notes are on the crystal's structure and ground state.", "r²SCAN puts the magnetic metals Cr, Fe and Co too low in energy beside many of their compounds, so one that has been made can seem unstable, most of all where that element is among its competing phases.", "r²SCAN can give a metal moments that are too large, or that the real one lacks, and can choose the wrong order."], "caution": "The crystal's structure or ground state is in some doubt; see the notes after the results.", "values": {"plasma_frequency_eV": 4.16, "rms_fermi_velocity_1e5_m_per_s": 3.92, "resistivity_times_mean_free_path_1e-16_ohm_m2": 12.5, "lowest_plasma_frequency_eV": 3.68, "highest_plasma_frequency_eV": 4.39, "resistivity_times_mean_free_path_along_best_axis_1e-16_ohm_m2": 11.9, "resistivity_times_mean_free_path_along_worst_axis_1e-16_ohm_m2": 13.9}, "structure": {"cell": {"a": 4.606, "c": 12.803}, "sites": [["Hf", "8g", 0, 0.5, 0.1236], ["Co", "2a", 0, 0, 0], ["Rh", "2b", 0, 0, 0.5], ["Rh", "4e", 0, 0, 0.2451]], "relaxed_in": "r²SCAN", "starting_structure": "a calculated one from the Alexandria database"}, "ground_state": {"method": "r²SCAN", "program": "dft", "energy_above_hull_meV_per_atom": 55, "magnetic_order": "antiferromagnetic"}, "notes_on_the_results": {"notes": ["The plasma frequency is 4.39 eV in the ab plane and 3.68 along c, with a root mean square of 4.16. On their own k-mesh, these sums have 0.73 states per eV and atom at the Fermi level.", "The resistivity times λ is 11.9 × 10⁻¹⁶ Ω m² in the ab plane and 13.9 along c, with a harmonic mean of 12.5.", "The remaining notes are on the crystal's structure and ground state.", "Against the structure on which the magnetic orders were first compared, the lowest one's relaxation strains the crystal by up to 3.5% and shifts atoms by up to 0.06 Å."]}, "run_times": {"this_property": ["r²SCAN single point with band energies, 63 runs (16 atoms, 400 k-points, spin-polarised): from 65 s (bands at 86 k-points) to 3.9 min (bands at 394 k-points) on 16 vCPUs, summing to 2.6 h.", "BoltzTraP2, band interpolation and Boltzmann transport, 4 runs (16 atoms): from 5 s (20 bands, 573 irreducible k-points) to 19 s (20 bands, 1,690 irreducible k-points) on 4 vCPUs (AMD EPYC), summing to 47 s.", "BoltzTraP2, band interpolation and Boltzmann transport, 2 runs (16 atoms, 20 bands): 40 s (4,606 irreducible k-points) and 17 min (14,573 irreducible k-points) on 32 vCPUs (AMD EPYC).", "Together these used 51 vCPU-hours."]}}